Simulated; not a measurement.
{"formula": "MgZnO2", "space_group": "Pmc2_1", "property": "a dopant's or impurity's charge states, levels and formation energy", "of": {"defect": "Ce on Mg's site"}, "series": ["Guests on Mg's site in MgZnO2 (Pmc2_1)", "Ce on Mg's site in different crystals"], "results": {"r²SCAN": {"method": {"name": "r²SCAN supercell at one k-point, searched from several starting structures in PBEsol, corrected for its size, and set against HSE06's band edges, with the energies of the states that are stable or nearly so from a larger supercell of 160 atoms", "program": "VASP 6.6.1 for the supercells and the alignment of the band edges, and our DFT code for the host's permittivities, gap in HSE06 and competing phases, with our own scripts for the search, the relaxations and the size correction", "known_error": "Levels of a 4f shell weren't checked against measurement. In r²SCAN, Eu's lay 1.1 and 2.9 eV nearer the valence band, in two crystals, than an empirical model of spectra puts them. Formation energies were checked only for 8 interstitial 3d metals in Si, and were 0.43 eV (16%) from measured ones on average, and mostly too low.", "formation_energies": "They are VASP's, all lowered by 0.15 eV, which is our DFT code's difference from it on single points at a charge of +2, each with its own elements. That is because VASP's PAW files here are lighter."}, "values": {"host_band_gap_in_HSE06_eV": 3.87, "stable_charges": [2, 1, 0], "further_charges_may_be_stable": true, "transition_levels": [{"charges": "+2/+1", "above_valence_band_eV": 2.1, "below_conduction_band_eV": 1.77}, {"charges": "+1/0", "above_valence_band_eV": null, "below_conduction_band_eV": null}], "formation_energy_with_fermi_level_at_valence_band_top_eV": {"+2": -3.73, "+1": -1.63, "0": null}, "formation_energy_with_fermi_level_in_mid_gap_eV": 0.14, "growth_for_these_energies": {"favours_the_defect": "most", "chemical_potentials_from_elements_at_0_K_eV": {"Ce": -4.6, "Mg": -2.66}, "in_equilibrium_with": ["the phases into which the crystal would decompose, in its place", "elemental Zn", "solid ZnO from the Materials Project", "solid MgO from the Materials Project", "solid CeO₂ from the Materials Project"]}, "unpaired_electrons": {"+2": 0, "+1": 1}, "capture_of_a_carrier": {"charge_before": 1, "captures": "hole", "zero_phonon_line_eV": 2.1, "relaxation_energy_eV": 0.76, "mean_phonon_energy_meV": 64, "huang_rhys_factor": 11.9, "classical_barrier_to_nonradiative_capture_eV": 0.58, "emission_peak_if_radiative_eV": 1.33, "emission_width_at_300_K_eV": 0.57}}, "bader_charges": {"method": "Bader's partition of r²SCAN's density in our DFT code, on VASP's structures and spins, in units of e. They are usually much smaller than formal charges.", "by_the_cell's_charge": {"+2": {"guest": 2.31, "atom_that_it_replaces": 1.74, "nearest_neighbours": [{"element": "O", "count": 4, "mean_charge": -1.32, "in_the_perfect_crystal": -1.5}]}, "+1": {"guest": 2.02, "atom_that_it_replaces": 1.74, "nearest_neighbours": [{"element": "O", "count": 4, "mean_charge": -1.4, "in_the_perfect_crystal": -1.5}]}}}, "second_code": {"method": "Our DFT code repeated the stable states in r²SCAN as single points on VASP's structures and spins, with its own PAW files and its own energies of the elements. It then searched each for a lower electronic state, with the spin free and the atoms held. The structures, the band edges, any change in a larger supercell and any hydrogen-like estimate are taken from the first calculation, so those aren't checked.", "levels_above_valence_band": {"(+2/+1)": {"VASP_eV": 2.1, "dft_eV": 2.13, "difference_as_percent_of_the_gap": 0.8}}, "formation_energy_from_the_elements_in_mid_gap": {"VASP_eV": -1.65, "dft_eV": -1.8, "difference_as_percent": -9.2}, "search_by_charge": {"+2": "It found no state more than 0.05 eV lower.", "+1": "It found no state more than 0.05 eV lower."}}, "g0w0": {"method": "Our DFT code ran G₀W₀ from r²SCAN, without spin–orbit coupling, on the host's own cell, with a k-mesh of 4×3×3, and on the defect's closed shells, with the supercell's 64 sites and one k-point. A closed shell's quasiparticle gives the level with the atoms held, and our own code corrects that for the cell's size, taking its charge as a point. VASP's energy of the relaxation that follows is added where an electron leaves, and subtracted where one arrives. A level that takes several electrons at once is the mean of its steps. These levels weren't converged in the cell's size or checked against measurements, and a d or f level can depend strongly on the functional from which G₀W₀ starts.", "host's_gap_eV": 4.8, "levels": {"(+2/+1)": {"r²SCAN's_level_as_percent_of_HSE06's_gap": 54, "doubt": "Our DFT code warned of this quasiparticle, or it mixes several of r²SCAN's orbitals.", "G₀W₀'s_level_above_its_valence_band_eV": 2.06, "as_percent_of_its_gap": 43, "steps": [{"from_charge": 2, "to_charge": 1, "G₀W₀'s_level_with_the_atoms_held_eV": 2.7, "r²SCAN's_relaxation_energy_eV": 0.67, "change_in_a_larger_supercell_eV": 0.03}]}}}}, "HSE06": {"method": {"name": "HSE06 supercell at one k-point, with the atoms relaxed from where r²SCAN left them after a search in PBEsol, and corrected for its size, with r²SCAN's changes of energy in a larger supercell of 160 atoms", "program": "Our DFT code, after the semilocal runs in VASP 6.6.1, with our own scripts for the search, the relaxations and the size correction", "known_error": "Levels of a 4f shell weren't checked against measurement. In r²SCAN, Eu's lay 1.1 and 2.9 eV nearer the valence band, in two crystals, than an empirical model of spectra puts them."}, "values": {"host_band_gap_eV": 3.87, "stable_charges": [2, 1, 0], "further_charges_may_be_stable": true, "transition_levels": [{"charges": "+2/+1", "above_valence_band_eV": 1.83, "below_conduction_band_eV": 2.04}, {"charges": "+1/0", "above_valence_band_eV": null, "below_conduction_band_eV": null}], "capture_of_a_carrier": {"charge_before": 2, "captures": "electron", "zero_phonon_line_eV": 2.04, "relaxation_energy_eV": 1.13, "mean_phonon_energy_meV": 76, "huang_rhys_factor": 14.8, "classical_barrier_to_nonradiative_capture_eV": 0.18, "emission_peak_if_radiative_eV": 0.91, "emission_width_at_300_K_eV": 0.73}}}, "DD-RSH-CAM": {"method": {"name": "DD-RSH-CAM supercell at one k-point, with the atoms relaxed from where r²SCAN left them after a search in PBEsol, and corrected for its size, with r²SCAN's changes of energy in a larger supercell of 160 atoms", "program": "Our DFT code, after the semilocal runs in VASP 6.6.1, with our own scripts for the search, the relaxations and the size correction", "known_error": "Levels of a 4f shell weren't checked against measurement. In r²SCAN, Eu's lay 1.1 and 2.9 eV nearer the valence band, in two crystals, than an empirical model of spectra puts them."}, "values": {"host_band_gap_eV": 5.73, "stable_charges": [2, 1, 0], "further_charges_may_be_stable": true, "transition_levels": [{"charges": "+2/+1", "above_valence_band_eV": 3.13, "below_conduction_band_eV": 2.6}, {"charges": "+1/0", "above_valence_band_eV": null, "below_conduction_band_eV": null}], "capture_of_a_carrier": {"charge_before": 1, "captures": "hole", "zero_phonon_line_eV": 3.13, "relaxation_energy_eV": 1.36, "mean_phonon_energy_meV": 71, "huang_rhys_factor": 19.3, "classical_barrier_to_nonradiative_capture_eV": 0.57, "emission_peak_if_radiative_eV": 1.77, "emission_width_at_300_K_eV": 0.78}}}}, "agreement": "The functionals r²SCAN, HSE06 and DD-RSH-CAM agree that this defect can turn positive (a donor level), and that it is stable at a charge of +2, +1 and 0. A level counts here however deep it is, and needn't dope the crystal. Further charges may be stable in each. The one level that can be compared is (+2/+1): r²SCAN, HSE06 and DD-RSH-CAM put it 54%, 47% and 55% of the way up their gaps, and differ by 8% of the gap. Levels that aren't settled in r²SCAN, HSE06 and DD-RSH-CAM are left out of this comparison, and may differ more. These results aren't independent: the hybrids start from r²SCAN's structures and spins, or from each other's, and try no other charge, and r²SCAN takes HSE06's band edges.", "formation_energy_from_the_elements_in_mid_gap": {"about": "The guest comes from its element at 0 K, and any atom that it replaces returns to its own, so no compound limits their chemical potentials. The Fermi level is in the middle of HSE06's gap, and each method has its own lowest charge there. The elements have r²SCAN's structures and magnetic orders in each method, but for weak moments and moves worth under 0.05 eV, and any change that r²SCAN found in a larger supercell is added in each. Unless it's noted otherwise, the r²SCAN and rev-vdW-DF2 values are VASP's, shifted by our DFT code's difference from it on single points in r²SCAN. The HSE06 value comes from the same code and supercells as its levels, with no dispersion forces. The rev-vdW-DF2 value comes from single points in VASP on r²SCAN's structures and spins, at each charge within 0.5 eV of the lowest in r²SCAN. HSE06's and rev-vdW-DF2's formation energies haven't been checked against measurements.", "r²SCAN": {"program": "VASP, shifted towards our DFT code", "charge": 2, "energy_eV": -1.8}, "HSE06": {"no_value": "It isn't settled in this method."}, "rev-vdW-DF2": {"program": "VASP, shifted towards our DFT code", "charge": 2, "energy_eV": -1.47}, "agreement": {"on_the_sign": "they agree", "spread_eV": 0.33, "spread_as_percent_of_the_mean_size": 20}}, "explaining_quantities": {"about": "These are for the first supercell, and the charges that came out stable, except those whose energy is only an estimate. Each functional relaxes from the last one's structure, and stops once it's predicted to gain under 8 meV more (16 in r²SCAN, after its first step), so distances may be a few hundredths of an Å off its own minimum, or still the last one's. One k-point can split bonds that should be equal, by as much as 6% for a soft centre in a narrow gap, and so a splitting of that size doesn't show a real distortion. A guest's move off its site may be false too. Orbitals are Kohn–Sham ones at the supercell's one k-point, which misses the band edges, and count from that functional's own valence-band top with no correction for the cell's charge, so they aren't transition levels. The nearest atoms needn't all be bonded.", "host_band_edges_on_r²SCAN's_structure_with_the_mean_potentials_aligned": {"r²SCAN": {"valence_band_top_eV": 0.0, "conduction_band_bottom_eV": 2.66}, "HSE06": {"valence_band_top_eV": -0.92, "conduction_band_bottom_eV": 2.95}}, "host_static_permittivity_in_r²SCAN_principal_values": [6.5, 6.9, 7.7], "r²SCAN": {"moments_and_shares": "within VASP's atomic spheres", "nearest_atoms_of_the_replaced_atom_Å": {"O": [1.96, 1.96, 1.97, 1.97]}, "by_charge": {"+2": {"nearest_atoms_Å": {"O": [2.14, 2.14, 2.14, 2.19]}, "guest_off_its_site_Å": 0.13, "largest_move_of_a_host_atom_Å": 0.23, "the_cell's_moment_μB": 0, "highest_filled_orbital": {"eV": -0.18, "percent_on_the_guest": 1}, "lowest_empty_orbital": {"eV": 1.23, "percent_on_the_guest": 99}}, "+1": {"nearest_atoms_Å": {"O": [2.22, 2.22, 2.23, 2.27]}, "guest_off_its_site_Å": 0.07, "largest_move_of_a_host_atom_Å": 0.29, "the_cell's_moment_μB": 1, "moment_on_the_guest_μB": 0.95, "highest_filled_orbital": {"eV": 3.1, "percent_on_the_guest": 99}, "lowest_empty_orbital": {"eV": 3.41, "percent_on_the_guest": 17}}}}, "HSE06": {"moments_and_shares": "Hirshfeld's and Voronoi's, in our DFT code", "nearest_atoms_of_the_replaced_atom_Å": {"O": [1.96, 1.96, 1.97, 1.98]}, "by_charge": {"+2": {"nearest_atoms_Å": {"O": [2.08, 2.09, 2.1, 2.16]}, "guest_off_its_site_Å": 0.14, "largest_move_of_a_host_atom_Å": 0.23, "the_cell's_moment_μB": 0, "highest_filled_orbital": {"eV": -0.19, "percent_on_the_guest": 0}, "lowest_empty_orbital": {"eV": 3.36, "percent_on_the_guest": 94}}, "+1": {"nearest_atoms_Å": {"O": [2.22, 2.22, 2.22, 2.26]}, "guest_off_its_site_Å": 0.07, "largest_move_of_a_host_atom_Å": 0.28, "the_cell's_moment_μB": 1, "moment_on_the_guest_μB": 0.99, "highest_filled_orbital": {"eV": 2.32, "percent_on_the_guest": 95}, "lowest_empty_orbital": {"eV": 4.66, "percent_on_the_guest": 3}}}}, "DD-RSH-CAM": {"moments_and_shares": "Hirshfeld's and Voronoi's, in our DFT code", "nearest_atoms_of_the_replaced_atom_Å": {"O": [1.96, 1.96, 1.96, 1.97]}, "by_charge": {"+2": {"nearest_atoms_Å": {"O": [2.07, 2.08, 2.09, 2.12]}, "guest_off_its_site_Å": 0.11, "largest_move_of_a_host_atom_Å": 0.22, "the_cell's_moment_μB": 0, "highest_filled_orbital": {"eV": -0.23, "percent_on_the_guest": 0}, "lowest_empty_orbital": {"eV": 6.31, "percent_on_the_guest": 22}}, "+1": {"nearest_atoms_Å": {"O": [2.22, 2.22, 2.22, 2.26]}, "guest_off_its_site_Å": 0.06, "largest_move_of_a_host_atom_Å": 0.28, "the_cell's_moment_μB": 1, "moment_on_the_guest_μB": 1.0, "highest_filled_orbital": {"eV": 1.06, "percent_on_the_guest": 93}, "lowest_empty_orbital": {"eV": 6.56, "percent_on_the_guest": 2}}}}}, "structure": {"host": {"relaxed_in": "r²SCAN", "relaxed_by": "our DFT code", "cell": {"a": 3.265, "b": 5.614, "c": 5.153}, "sites": [["Mg", "2a", 0, 0.1706, 0], ["Zn", "2b", 0.5, 0.333, 0.5002], ["O", "2a", 0, 0.1638, 0.6163], ["O", "2b", 0.5, 0.3324, 0.1146]], "starting_structure": "an ordered model of a disordered alloy, made by putting other elements into a structure from the Materials Project or the Crystallography Open Database and relaxing it with the learned potential PET-OMat"}, "defect_in_r²SCAN": {"supercell_vectors_Å": [[-6.529, 5.614, 5.153], [-6.529, 5.614, -5.153], [-6.529, -5.614, 5.153]], "the_16_nearest_atoms_from_the_guest_by_charge_Å": {"+2": [["O", 1.82, 1.0, 0.51], ["O", -0.01, -2.07, 0.55], ["O", -1.83, 1.0, 0.51], ["O", 0.0, -0.06, -2.19], ["O", 0.0, -0.04, 2.82], ["Zn", 1.74, 0.96, 2.55], ["Zn", -1.75, 0.96, 2.55], ["Mg", 0.0, -2.03, 2.56], ["Zn", 1.69, 2.9, -0.17], ["Zn", -1.7, 2.9, -0.17], ["Mg", 3.39, -0.01, -0.15], ["Zn", 1.7, -2.94, -0.16], ["Mg", -3.39, -0.01, -0.15], ["Zn", -1.71, -2.94, -0.16], ["Zn", 1.68, 0.93, -2.81], ["Zn", -1.69, 0.93, -2.81]], "+1": [["O", -1.87, 1.04, 0.6], ["O", 1.87, 1.04, 0.6], ["O", 0.0, -2.14, 0.65], ["O", 0.0, -0.07, -2.27], ["O", 0.0, -0.04, 2.95], ["Zn", 1.72, 0.96, 2.59], ["Zn", -1.72, 0.95, 2.6], ["Mg", 0.0, -2.02, 2.62], ["Zn", 1.7, 2.88, -0.09], ["Zn", -1.7, 2.88, -0.1], ["Zn", 1.67, 0.92, -2.75], ["Zn", -1.67, 0.92, -2.75], ["Mg", -3.36, 0.0, -0.08], ["Mg", 3.37, 0.0, -0.08], ["Zn", 1.67, -2.93, -0.08], ["Zn", -1.67, -2.93, -0.09]]}}}, "notes": {"on all the methods": ["Charges from +2 to −2 were calculated, in a supercell of 64 atoms whose images lie 10.0 Å apart. There, at one mean-value k-point, away from Γ, VASP relaxed 31 defect structures with PBEsol, and then, with r²SCAN, the best at each charge that the defect held. A relaxation stops, often at its first step in the second functional, once it is predicted to gain under 4 meV more in the first or 8 meV in the second (16 after its first step), and that gain is counted. One that runs out of steps may have up to 50 meV left. The size correction (after Kumagai and Oba) uses a static permittivity of 6.5 to 7.7 by axis. Of the structures in PBEsol, 8 began from random distortions, at charges of +2 and +1. Where PBEsol left other forms near the best there, the lowest few were relaxed in r²SCAN too. That stage found no clearly lower state that is counted.", "Only the nearest neighbours are listed, so longer bonds may be left out.", "Every value leaves out spin–orbit coupling, which in r²SCAN hardly changes the host's gap.", "The host was relaxed with its symmetry kept. On a coarser k-mesh that both codes took, VASP's gap with the supercell's PAW files differs from our DFT code's in HSE06 by −0.040 eV (−1.0%), and in DD-RSH-CAM by −0.059 eV (−1.0%). The conduction-band bottom is set by our DFT code's gap, so depths below it from VASP's cells would change by as much against VASP's own.", "DD-RSH-CAM's share of exact exchange comes from the electronic permittivity in r²SCAN, and wasn't made self-consistent. Fitted to the screening in the random-phase approximation on r²SCAN's bands, its inverse range is 1.39 Å⁻¹.", "The search can still miss a lower structure. In 91 settled defects of a random sample, twelve further random starting structures at each charge that they held lowered the least energy at some Fermi level by over 0.1 eV in 11, in r²SCAN's first supercell. The median of those falls was 0.4 eV (17% of the gap), and the largest 1.9 eV. Counting unstable charges too, 27 of 424 states fell by over 0.1 eV. This record's values include no such further random structures.", "To scale any error here, 0.1 eV is 2.6% of this crystal's gap in HSE06. The tests and other runs of ours that the methods' notes cite mostly used earlier builds of the programs."], "on r²SCAN": ["Aligned by the mean electrostatic potential, HSE06's valence-band top lies 0.92 eV below r²SCAN's, and its conduction-band bottom 0.29 eV above r²SCAN's, whose gap is 2.66 eV with the supercell's settings. Unless it is said below, a deep level stays put while those edges move, so its depth changes by that edge's shift.", "With r²SCAN, VASP also relaxed the states that are stable or nearly so in a larger supercell, of 160 atoms whose images lie 13.1 Å apart, and corrected them likewise. That changed their energies by −0.06 eV at +2 and −0.03 eV at +1. The results include those changes, while the structures and the relaxation that follows a capture are the first cell's. Any other charge takes the change of the nearest one that was repeated. Counting from the valence-band top, the first cell alone gave (+2/+1) at 2.07 eV; (+1/0) not settled.", "The level (+1/0) isn't given: a further electron may well be held like the one before it, but this method can't show how deeply. It isn't known whether the defect can turn negative.", "At a charge of +2, it has 4 O at 2.14 to 2.19 Å, where Mg had 4 O at 1.97 Å. At a charge of +1, with one unpaired electron and 96% of the atoms' spin on one Ce, it has 4 O at 2.22 to 2.27 Å, where Mg had 4 O at 1.97 Å.", "These energies put the crystal 51 meV per atom above its competing phases of other formulas, so it is taken as level with them, which narrows the chemical potentials' range or fixes them.", "At a charge of +1 the defect can capture a hole from the valence-band top, which frees 2.10 eV. The atoms then move, by 1.3 amu^½ Å in mass-weighted distance, and give 0.76 eV to phonons, so the emission peaks at 1.33 eV. Of that relaxation, 0.29 eV is the correction for the cell's size, mostly for the ions' polarisation beyond it. The motion and its forces are only those within the cell. By the forces that set off that motion, the phonons' mean energy is 64 meV, and so the Huang–Rhys factor is 12. That makes the band 0.52 eV wide at half its height in the cold, and 0.57 eV at 300 K. The two states' parabolas cross 0.58 eV up, which is the classical barrier to capture without light. Any error in HSE06's gap passes into these energies. Stiff modes rule the phonons' mean energy, so the Huang–Rhys factor is a lower bound. This isn't the light of a transition within Ce's own d or f shells, which wasn't calculated. In our tests of an earlier version of this method in GaN, emission peaks were 0.15 to 0.9 eV too low, or 4 to 26% of its gap.", "Where Ce has a partly filled d or f shell, its levels are less sure, since r²SCAN misplaces such a shell. Spin–orbit coupling is left out, though it is strong in the f shell of Ce.", "These further numbers aren't settled. By r²SCAN's own states, at +2, +1 and 0, (+1/0) lies 0.54 eV inside the conduction band.", "These numbers aren't settled, and are only for information. With the Fermi level at the valence-band top, the formation energy came out at 2.15 eV or less at a charge of 0. A bound isn't a run's energy, but that of the next charge with a weakly bound carrier added.", "O₂ is taken as no richer than at 1000 K and 1 bar, and all else is at 0 K. With the Fermi level less than 1.86 eV above the valence-band top its energy is below zero, so it would form until it had pushed the Fermi level back. No growth is in equilibrium with so unstable a crystal. ", "The size correction reaches 1.8 eV in the first supercell, so the energy at a charge of +2 is less sure. HSE06 often makes so wide a gap too narrow, by a few tenths of an eV or, in the widest, by over 2 eV, so levels may lie further from one edge or both than is given, and one just inside the true gap may be missed. The edges' error also passes into the formation energies of charged states, and of those with a shallow or localised carrier.", "The chemical potentials rest on energies at 0 K in r²SCAN, by our DFT code, of the elements, the host and any competing phases, each relaxed within its symmetry and searched for lower magnetic states in small cells. Those phases were picked from lists of known and predicted crystals by earlier calculations and learned potentials' estimates, so one may have been missed. Unmeasured cells that seem to be only the host with a little of the guest weren't counted."], "on HSE06": ["Our DFT code then relaxed the perfect cell and three of the defect's structures in HSE06, on the same lattice. The perfect cell's atoms moved by up to 0.01 Å, which gained 0.01 eV, and the defect's structures were given the same moves beforehand. The valence-band top and the gap of 3.87 eV are HSE06's by our DFT code for the crystal's own cell, whose atoms were relaxed likewise, but on a k-mesh and with its symmetry kept. That hardly changed the gap.", "At each structure's end our DFT code searched for a lower electronic state, with the net spin free. The atoms were held in that search, so it can miss a state that is lower only once they have moved. At a charge of 0 it found a state 0.76 eV lower, with a net moment of 2.0 μB, which isn't counted, since a carrier is in a band or a wide orbital there, which gains too much by exchange with itself in so small a cell.", "With r²SCAN, VASP also relaxed the states that are stable or nearly so in a larger supercell, of 160 atoms whose images lie 13.1 Å apart, and corrected them likewise. That changed their energies by −0.06 eV at +2 and −0.03 eV at +1. HSE06 wasn't run in that cell, and its energies at those charges are given the same changes. Any other charge takes the change of the nearest one that was repeated.", "As the Fermi level rises through the gap, the defect's charge goes from +2 to +1, then 0. (+2/+1) lies 1.83 eV above the valence-band top and 2.04 eV below the conduction-band bottom. (+1/0) isn't settled: at a charge of 0, a further electron may well be held like the one before it, but this method can't show by how much. It isn't known whether the defect can turn negative.", "Counting from the valence-band top, the study from r²SCAN's energies, in the same gap, has (+2/+1) at 2.10 eV; (+1/0) not settled.", "At a charge of +2, it has 4 O at 2.08 to 2.16 Å, where Mg had 4 O at 1.97 Å. At a charge of +1, with one unpaired electron and 97% of the atoms' spin on one Ce, it has 4 O at 2.22 to 2.26 Å, where Mg had 4 O at 1.97 Å.", "The defect's own relaxation in HSE06 gained 0.10 eV at +2, 0.01 eV at +1 and 0.02 eV at 0.", "At a charge of +2 the defect can capture an electron from the conduction-band bottom, which frees 2.04 eV. The atoms then move, by 1.7 amu^½ Å in mass-weighted distance, and give 1.13 eV to phonons, so the emission peaks at 0.91 eV. Of that relaxation, 0.32 eV is the correction for the cell's size, mostly for the ions' polarisation beyond it. The motion and its forces are only those within the cell. By the forces that set off that motion, the phonons' mean energy is 76 meV, and so the Huang–Rhys factor is 15. That makes the band 0.69 eV wide at half its height in the cold, and 0.73 eV at 300 K. The two states' parabolas cross 0.18 eV up, which is the classical barrier to capture without light. Any error in HSE06's gap passes into these energies. Stiff modes rule the phonons' mean energy, so the Huang–Rhys factor is a lower bound. This isn't the light of a transition within Ce's own d or f shells, which wasn't calculated. This hybrid's light, as it's calculated here, wasn't checked against measurement.", "Where Ce has a partly filled d or f shell, its levels are less sure, since its starting structures and spins come from semilocal functionals, and a hybrid too can misplace such a shell. Spin–orbit coupling is left out, though it is strong in the f shell of Ce.", "These further numbers aren't settled. By HSE06's own states, at +2, +1 and 0, (+1/0) lies 1.24 eV inside the conduction band.", "HSE06 often makes so wide a gap too narrow, by a few tenths of an eV or, in the widest, by over 2 eV, so levels may lie further from one edge or both than is given, and one just inside the true gap may be missed."], "on DD-RSH-CAM": ["Our DFT code then relaxed the perfect cell and three of the defect's structures in DD-RSH-CAM, on the same lattice. The perfect cell's atoms moved by up to 0.01 Å, which gained 0.01 eV, and the defect's structures were given the same moves beforehand. The valence-band top and the gap of 5.73 eV are DD-RSH-CAM's by our DFT code for the crystal's own cell, whose atoms were relaxed likewise, but on a k-mesh and with its symmetry kept. That widened the gap by 0.01 eV. DD-RSH-CAM's share of exact exchange falls from 100% at short range to 30% at long range, which is the inverse of the crystal's electronic permittivity, and is half way between at 0.3 Å.", "At each structure's end our DFT code searched for a lower electronic state, with the net spin free. The atoms were held in that search, so it can miss a state that is lower only once they have moved. At a charge of 0 it found a state 1.30 eV lower, with a net moment of 2.0 μB, which isn't counted, since a carrier is in a band or a wide orbital there, which gains too much by exchange with itself in so small a cell.", "With r²SCAN, VASP also relaxed the states that are stable or nearly so in a larger supercell, of 160 atoms whose images lie 13.1 Å apart, and corrected them likewise. That changed their energies by −0.06 eV at +2 and −0.03 eV at +1. DD-RSH-CAM wasn't run in that cell, and its energies at those charges are given the same changes. Any other charge takes the change of the nearest one that was repeated.", "As the Fermi level rises through the gap, the defect's charge goes from +2 to +1, then 0. (+2/+1) lies 3.13 eV above the valence-band top and 2.60 eV below the conduction-band bottom. (+1/0) isn't settled: at a charge of 0, a further electron may well be held like the one before it, but this method can't show by how much. It isn't known whether the defect can turn negative.", "Counting from the valence-band top, the study from r²SCAN's energies, in HSE06's gap of 3.9 eV, has (+2/+1) at 2.10 eV; (+1/0) not settled. That puts (+2/+1) 1.77 eV below HSE06's conduction-band bottom.", "At a charge of +2, it has 4 O at 2.07 to 2.12 Å, where Mg had 4 O at 1.97 Å. At a charge of +1, with one unpaired electron and 98% of the atoms' spin on one Ce, it has 4 O at 2.22 to 2.26 Å, where Mg had 4 O at 1.97 Å.", "The defect's own relaxation in DD-RSH-CAM gained 0.17 eV at +2, 0.02 eV at +1 and 0.12 eV at 0.", "At a charge of +1 the defect can capture a hole from the valence-band top, which frees 3.13 eV. The atoms then move, by 1.6 amu^½ Å in mass-weighted distance, and give 1.36 eV to phonons, so the emission peaks at 1.77 eV. Of that relaxation, 0.35 eV is the correction for the cell's size, mostly for the ions' polarisation beyond it. The motion and its forces are only those within the cell. By the forces that set off that motion, the phonons' mean energy is 71 meV, and so the Huang–Rhys factor is 19. That makes the band 0.73 eV wide at half its height in the cold, and 0.78 eV at 300 K. The two states' parabolas cross 0.57 eV up, which is the classical barrier to capture without light. Any error in DD-RSH-CAM's gap passes into these energies. Stiff modes rule the phonons' mean energy, so the Huang–Rhys factor is a lower bound. This isn't the light of a transition within Ce's own d or f shells, which wasn't calculated. This hybrid's light, as it's calculated here, wasn't checked against measurement.", "Where Ce has a partly filled d or f shell, its levels are less sure, since its starting structures and spins come from semilocal functionals, and a hybrid too can misplace such a shell. Spin–orbit coupling is left out, though it is strong in the f shell of Ce.", "These further numbers aren't settled. By DD-RSH-CAM's own states, at +2, +1 and 0, (+1/0) lies 1.64 eV inside the conduction band.", "In our tests on oxides of Zn, Cd or main-group metals, DD-RSH-CAM's gap was usually wider than the measured one, in nine of them by 0.7 eV on average. So this gap may be too wide, and levels may lie nearer one edge or both than is given."]}, "run_times": ["HSE06 single point, with a search for lower states, in our DFT code, 2 runs (64 atoms): 159 to 1,701 s each on 8 vCPUs (AMD EPYC, Intel Xeon).", "HSE06 relaxation, with a search for lower states, in our DFT code, 4 runs (64 atoms): 133 to 2,111 s each on 8 vCPUs (AMD EPYC).", "HSE06 band edges of the host in our DFT code (8 atoms): 12 s on 16 vCPUs (AMD EPYC).", "HSE06 relaxation of the host's own cell in our DFT code (8 atoms): 16 s on 8 vCPUs (AMD EPYC).", "HSE06 band edges of the host in our DFT code (8 atoms): 24 s on 8 vCPUs (AMD EPYC).", "DD-RSH-CAM single point, with a search for lower states, in our DFT code, 2 runs (64 atoms): 240 to 293 s each on 8 vCPUs (AMD EPYC, Intel Xeon).", "DD-RSH-CAM relaxation, with a search for lower states, in our DFT code, 4 runs (64 atoms): 191 to 6,770 s each on 8 vCPUs (AMD EPYC, Intel Xeon).", "DD-RSH-CAM band edges of the host in our DFT code (8 atoms): 14 s on 16 vCPUs (AMD EPYC).", "DD-RSH-CAM relaxation of the host's own cell in our DFT code (8 atoms): 81 s on 8 vCPUs (Intel Xeon).", "DD-RSH-CAM band edges of the host in our DFT code (8 atoms): 54 s on 8 vCPUs (Intel Xeon).", "HSE06 single point of a reference in our DFT code, 2 runs (1 to 2 atoms): 24 to 25 s each on 8 vCPUs (AMD EPYC).", "r²SCAN single point, with a search for lower states, in our DFT code, 3 runs (64 atoms): 29 to 133 s each on 8 vCPUs (AMD EPYC, Intel Xeon).", "r²SCAN single point of a reference in our DFT code, 2 runs (1 to 2 atoms): 3 to 4 s each on 8 vCPUs (AMD EPYC).", "G₀W₀ of the host in our DFT code (8 atoms): 10 s on 16 vCPUs (AMD EPYC).", "G₀W₀ of a doped supercell in our DFT code (64 atoms): 57 s on 16 vCPUs (AMD EPYC)."]}